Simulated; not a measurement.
{"subject": "A step of wet etching: the Si–N bond of SiH–NH at a corner of the cage Si₄(NH)₆, whose other corners bear H, attacked in water by HF, with 3 further water molecules", "context": "The cluster is a free molecule that stands for one site of silicon nitride, with no lattice to hold it. The etchant is met in dilute HF. Clusters and etchants are crossed systematically, so this needn't be a workable etch, and one step's rate isn't a film's etch rate.", "cluster_smiles": "N1[SiH]2N[SiH]3N[SiH]1N[SiH:1](N2)[NH:2]3", "etchant_smiles": "[FH:3]", "numbered_atoms": "1 is the centre, 2 leaves it, and 3 or an atom like it attacks. Protons on N, O, S and halogens are free to move, so the names are of the starting forms.", "total_charge": 0, "method": {"search": "A learned potential (OrbMol-v2), with a correction for the solvent that we fitted to DFT, searched at random for the complexes, intermediates and saddles, with protons passing directly or by way of the other molecules. It kept only paths on which the named etchant breaks the named bond, though a water may bind the centre too, and which leave the cluster's other bonds whole. So an attack by another of the molecules, on another bond or on a capping group may be faster. Most of that search ran on a quicker network that we taught to copy the potential, which then refined the lowest. All structures are closed shells, so no path by way of radicals, or of the solid's own electrons and holes, was searched.", "structures_and_vibrations": "B3LYP-D4 in PySCF, in a C-PCM continuum of water with SMD's radii (but at least 2 Å for metals), then converged the lowest candidates, followed each saddle downhill to both its ends by relaxations in short steps, and gave the vibrations, by differences of its forces. Its basis is def2-SVP on H to F, and def2-TZVP on heavier atoms without the main groups' f functions, with diffuse functions on N, chalcogens and halogens. Every structure, vibration and energy here is from DFT or beyond. ", "energies": "Final energies are single points by PySCF, in the def2-TZVPD basis with density fitting, in SMD's continuum of water at 25 °C, with SMD18's radii for Br and I and at least 2 Å for each metal. Elements past Kr have def2's scalar-relativistic core potentials, and there is no other relativity, no spin–orbit coupling and no counterpoise correction. The second continuum is C-PCM, with 1.2 times the van der Waals radii (1.32 Å for H, and at least 2.4 Å for metals) and no surface tensions. The values in a vacuum are on the same structures. There most ions with two or more negative charges don't bind their last electrons, which only the basis holds in. CCSD(T) is a composite estimate of its basis limit in a vacuum, with ωB97M-V's solvation energy added: Hartree–Fock in quadruple zeta, MP2's correlation extrapolated from triple and quadruple zeta (both by PySCF), and Psi4's DLPNO-CCSD(T) less its local MP2 in triple zeta, with its normal cut-offs, but for a tight one on pairs and looser ones on triples. The bases are jun-cc-pV(n+d)Z for H, B to F and Al to Cl, cc-pwCVnZ for the d block, and aug-cc-pwCVnZ less its highest diffuse shell for the heavier p block, with core potentials from Cu on. The d block's outer cores and the heavier p block's d shells are correlated, and other cores are frozen. On 14 small reactions of ours, the local approximation was 0.014 eV (0.6% of their mean size) from canonical CCSD(T) on average, and at most 0.04 eV (3%), and bound every complex a little too weakly.", "charges_and_bond_orders": "Charges, Wiberg's bond orders (both in intrinsic atomic orbitals) and frontier levels are ωB97M-V's in SMD. Atoms are numbered by their lines in that point's own structure, and angles are in degrees.", "free_energies": "A free energy adds to each method's energy the zero-point and thermal terms of a rigid rotor and harmonic oscillator, with Grimme's free-rotor entropy for soft modes, at 1 mol/L. Each state is the lowest arrangement that was found for it, with no symmetry number or entropy of conformers, so values are for one bond. Changes of conformer and of hydrogen bonds, the moves of protons away from an intermediate's centre or within the reactants' and products' complexes, and a metal's uptake of water are all taken to be fast.", "barriers_and_rates": "The barrier is the largest rise in free energy along the path, from the separate reactants, their complex, or any intermediate that is reached before that rise's top. B3LYP-D4, with estimated thermal terms, judges which minima off the path are so reached. But where such a minimum seemed deep enough to raise the barrier, and its way in lay within about 30 kJ/mol of that top, ωB97M-V at 25 °C settles it for all methods. Every method's barrier is along the path that is lowest by ωB97M-V, which needn't be its own lowest. Rates are Eyring's, with no tunnelling or recrossing. The continuum is that of pure water at 25 °C at every temperature, which is a rough stand-in for a hot or concentrated bath, and its own entropy is counted in the energy. Bringing molecules together costs a gas's entropy here, so a barrier from the separate reactants probably grows too fast with temperature, by roughly 15 kJ/mol in 100 K, and these rates give no reliable activation energy."}, "known_errors": "These calculations missed their check against measurements, in every method. On 31 measured rates of molecules in water, ωB97M-V's barriers are 13 kJ/mol (17%) off on average, which is over a hundredfold in rate. It orders 49 of 53 clearly different pairs of molecules' rates rightly, but its differences are about as far off as the measured ones are large. Against 19 etch rates of Si, Ge and their compounds, each taken as one site's barrier, it's 27 kJ/mol (30%) off, and orders only 16 of 21 clear pairs rightly, so it doesn't predict selectivities. Its 22 activation energies are 30 kJ/mol (51%) too low on average. No molecule tested an oxidation, fluoride's attack on Si, or any bond of Si or Ge but Si–O, and nothing tested HfO₂, ZrO₂, a low-k film or any III–V compound but AlN. For Si–N bonds, ωB97M-V's barriers are 38 kJ/mol (40%) too low on average against six etch rates of silicon nitride, and they wrongly make it faster than silica in dilute HF. In our own tests, three new searches in place of the one, with an earlier and less thorough way of following them up, moved 102 barriers by 4 kJ/mol (6%) on average, 13 of them by over 10, and by at most 26. Converging and vibrating the structures again in a triple-zeta basis on every atom moved 21 smaller cases' barriers by 1.2 kJ/mol (1.4%) on average, and by at most 4. The forces leave out the grid's response. Adding it, on a finer grid, moved 34 structures' free energies by 0.3 kJ/mol on average (0.4% of a typical barrier), and by at most 3.", "separate_reactants": {"about": "The zero of every level is the cluster alone at 1 mol/L, and the etchant together with its waters at 1 mol/L, each in the continuum.", "cluster": {"centre": "Si8", "centre's_charge": 1.47, "centre's_neighbours": [{"atoms": "Si8–N10", "group": "NH(Si), which leaves", "length_ang": 1.748, "bond_order": 0.76, "charge": -1.2, "hydrogen_bonds_accepted": 0}, {"atoms": "Si8–N7", "group": "NH(Si)", "length_ang": 1.74, "bond_order": 0.8, "charge": -1.2, "hydrogen_bonds_accepted": 0, "angle_from_the_leaving_atom": 106}, {"atoms": "Si8–N9", "group": "NH(Si)", "length_ang": 1.754, "bond_order": 0.75, "charge": -1.2, "hydrogen_bonds_accepted": 0, "angle_from_the_leaving_atom": 108}, {"atoms": "Si8–H18", "group": "H", "length_ang": 1.475, "bond_order": 0.9, "charge": -0.16, "angle_from_the_leaving_atom": 112}], "highest_filled_eV": -9.244, "lowest_empty_eV": 0.757}, "etchant_with_its_waters": {"molecules": "HF + 3 H₂O", "highest_filled_eV": -11.694}}, "mechanism": "associative: the centre takes a new group, and the bond breaks afterwards", "lowest_path_found": [{"point": "the reactants' complex", "molecules": "Si₄H₁₁N₆⁺ + F⁻ + 3 H₂O", "free_energy_at_25_C_kJ_per_mol": {"ωB97M-V": 11.4, "PBE0-D3(BJ)": 5.4, "r²SCAN-D4": 5.5, "LC-ωPBE-D3(BJ)": 5.2, "ωB97M-V in C-PCM": 21.3}, "energy_without_thermal_terms_by_ωB97M-V_kJ_per_mol": -50.8, "centre": "Si8", "centre's_charge": 1.49, "centre's_neighbours": [{"atoms": "Si8–N10", "group": "NH₂(Si), which leaves", "length_ang": 1.845, "bond_order": 0.59, "charge": -0.99, "hydrogen_bonds_accepted": 0}, {"atoms": "Si8–N7", "group": "NH(Si)", "length_ang": 1.713, "bond_order": 0.82, "charge": -1.19, "hydrogen_bonds_accepted": 0, "angle_from_the_leaving_atom": 104}, {"atoms": "Si8–N9", "group": "NH(Si)", "length_ang": 1.717, "bond_order": 0.84, "charge": -1.19, "hydrogen_bonds_accepted": 0, "angle_from_the_leaving_atom": 103}, {"atoms": "Si8–H22", "group": "H", "length_ang": 1.466, "bond_order": 0.91, "charge": -0.13, "angle_from_the_leaving_atom": 109}]}, {"point": "saddle 1", "what": "Between the two ends of its descents, Si8–F11 forms.", "unstable_mode_per_cm": "132i", "that_mode_mostly_changes": ["Si8–F11"], "free_energy_at_25_C_kJ_per_mol": {"ωB97M-V": 18.4, "PBE0-D3(BJ)": 21.7, "r²SCAN-D4": 18.3, "LC-ωPBE-D3(BJ)": 16.8, "ωB97M-V in C-PCM": 29.0}, "energy_without_thermal_terms_by_ωB97M-V_kJ_per_mol": -46.1, "centre": "Si8", "centre's_charge": 1.47, "centre's_neighbours": [{"atoms": "Si8–N10", "group": "NH₂(Si), which leaves", "length_ang": 1.891, "bond_order": 0.52, "charge": -0.95, "hydrogen_bonds_accepted": 0}, {"atoms": "Si8–N7", "group": "NH(Si)", "length_ang": 1.724, "bond_order": 0.83, "charge": -1.18, "hydrogen_bonds_accepted": 0, "angle_from_the_leaving_atom": 107}, {"atoms": "Si8–N9", "group": "NH(Si)", "length_ang": 1.755, "bond_order": 0.75, "charge": -1.2, "hydrogen_bonds_accepted": 0, "angle_from_the_leaving_atom": 98}, {"atoms": "Si8–F11", "group": "F", "length_ang": 2.272, "bond_order": 0.19, "charge": -0.69, "hydrogen_bonds_accepted": 2, "angle_from_the_leaving_atom": 77}, {"atoms": "Si8–H22", "group": "H", "length_ang": 1.462, "bond_order": 0.9, "charge": -0.14, "angle_from_the_leaving_atom": 115}]}, {"point": "intermediate 1", "what": "an adduct", "molecules": "Si₄H₁₁N₆F + 3 H₂O", "free_energy_at_25_C_kJ_per_mol": {"ωB97M-V": -52.9, "PBE0-D3(BJ)": -51.0, "r²SCAN-D4": -53.3, "LC-ωPBE-D3(BJ)": -55.1, "ωB97M-V in C-PCM": -42.5}, "energy_without_thermal_terms_by_ωB97M-V_kJ_per_mol": -110.0, "centre": "Si8", "centre's_charge": 1.54, "centre's_neighbours": [{"atoms": "Si8–N10", "group": "NH₂(Si), which leaves", "length_ang": 2.231, "bond_order": 0.3, "charge": -0.97, "hydrogen_bonds_accepted": 0}, {"atoms": "Si8–N7", "group": "NH(Si)", "length_ang": 1.758, "bond_order": 0.73, "charge": -1.18, "hydrogen_bonds_accepted": 1, "angle_from_the_leaving_atom": 88}, {"atoms": "Si8–N9", "group": "NH(Si)", "length_ang": 1.74, "bond_order": 0.77, "charge": -1.19, "hydrogen_bonds_accepted": 0, "angle_from_the_leaving_atom": 89}, {"atoms": "Si8–F11", "group": "F", "length_ang": 1.715, "bond_order": 0.49, "charge": -0.61, "hydrogen_bonds_accepted": 1, "angle_from_the_leaving_atom": 171}, {"atoms": "Si8–H22", "group": "H", "length_ang": 1.471, "bond_order": 0.86, "charge": -0.2, "angle_from_the_leaving_atom": 79}]}, {"point": "saddle 2", "what": "Between the two ends of its descents, Si8–N10 breaks.", "unstable_mode_per_cm": "92i", "that_mode_mostly_changes": ["Si8–N10"], "free_energy_at_25_C_kJ_per_mol": {"ωB97M-V": -54.3, "PBE0-D3(BJ)": -50.7, "r²SCAN-D4": -53.9, "LC-ωPBE-D3(BJ)": -54.3, "ωB97M-V in C-PCM": -44.9}, "energy_without_thermal_terms_by_ωB97M-V_kJ_per_mol": -108.9, "note": "By ωB97M-V, with the thermal terms, it lies under a neighbouring minimum, and so is no barrier from that side.", "centre": "Si8", "centre's_charge": 1.56, "centre's_neighbours": [{"atoms": "Si8–N10", "group": "NH₂(Si), which leaves", "length_ang": 2.434, "bond_order": 0.21, "charge": -0.99, "hydrogen_bonds_accepted": 0}, {"atoms": "Si8–N7", "group": "NH(Si)", "length_ang": 1.748, "bond_order": 0.74, "charge": -1.18, "hydrogen_bonds_accepted": 1, "angle_from_the_leaving_atom": 86}, {"atoms": "Si8–N9", "group": "NH(Si)", "length_ang": 1.729, "bond_order": 0.78, "charge": -1.2, "hydrogen_bonds_accepted": 0, "angle_from_the_leaving_atom": 87}, {"atoms": "Si8–F11", "group": "F", "length_ang": 1.69, "bond_order": 0.52, "charge": -0.6, "hydrogen_bonds_accepted": 1, "angle_from_the_leaving_atom": 170}, {"atoms": "Si8–H22", "group": "H", "length_ang": 1.467, "bond_order": 0.86, "charge": -0.19, "angle_from_the_leaving_atom": 75}]}, {"point": "the products' complex", "molecules": "Si₄H₁₃N₆OF + 2 H₂O", "free_energy_at_25_C_kJ_per_mol": {"ωB97M-V": -118.1, "PBE0-D3(BJ)": -112.9, "r²SCAN-D4": -123.6, "LC-ωPBE-D3(BJ)": -117.1, "ωB97M-V in C-PCM": -113.1}, "energy_without_thermal_terms_by_ωB97M-V_kJ_per_mol": -177.0, "centre": "Si8", "centre's_charge": 1.61, "centre's_neighbours": [{"atoms": "Si8–N10", "group": "NH₂(Si), which leaves", "length_ang": 4.633, "bond_order": 0, "charge": -1.05, "hydrogen_bonds_accepted": 0}, {"atoms": "Si8–N7", "group": "NH₂(Si)", "length_ang": 2.097, "bond_order": 0.36, "charge": -0.95, "hydrogen_bonds_accepted": 0}, {"atoms": "Si8–N9", "group": "NH(Si)", "length_ang": 1.733, "bond_order": 0.77, "charge": -1.2, "hydrogen_bonds_accepted": 0}, {"atoms": "Si8–F11", "group": "F", "length_ang": 1.714, "bond_order": 0.5, "charge": -0.66, "hydrogen_bonds_accepted": 0}, {"atoms": "Si8–O13", "group": "OH", "length_ang": 1.686, "bond_order": 0.69, "charge": -0.89, "hydrogen_bonds_accepted": 1}, {"atoms": "Si8–H22", "group": "H", "length_ang": 1.476, "bond_order": 0.82, "charge": -0.24}]}], "barrier": {"at_25_C_kJ_per_mol": {"ωB97M-V": 18.4, "PBE0-D3(BJ)": 21.7, "r²SCAN-D4": 18.3, "LC-ωPBE-D3(BJ)": 16.8, "ωB97M-V in C-PCM": 29.0}, "range_over_the_methods_kJ_per_mol": 12.2, "that_range_as_percent_of_ωB97M-V's_barrier": 66, "by_ωB97M-V_it_runs": "from the separate reactants to saddle 1", "its_parts_by_ωB97M-V_kJ_per_mol": {"energy_in_a_vacuum": -32.7, "the_continuum": -13.4, "zero_point_energy": 14.3, "thermal_enthalpy": 1.4, "minus_T_times_entropy": 48.8}, "the_same_rise_by_the_structures'_B3LYP-D4_kJ_per_mol": 14.3}, "rates": [{"celsius": 25, "barrier_by_ωB97M-V_kJ_per_mol": 18.4, "log10_of_the_rate_per_second_with_1_mol_per_L_of_etchant": {"ωB97M-V": 9.6, "PBE0-D3(BJ)": 9.0, "r²SCAN-D4": 9.6, "LC-ωPBE-D3(BJ)": 9.8, "ωB97M-V in C-PCM": 7.7}, "log10_of_the_dilute_rate_constant_from_the_separate_reactants_by_ωB97M-V_L_per_mol_s": 9.6}, {"celsius": 80, "barrier_by_ωB97M-V_kJ_per_mol": 28.0, "log10_of_the_rate_per_second_with_1_mol_per_L_of_etchant": {"ωB97M-V": 8.7, "PBE0-D3(BJ)": 8.2, "r²SCAN-D4": 8.7, "LC-ωPBE-D3(BJ)": 8.9, "ωB97M-V in C-PCM": 7.2}}], "another_path": {"mechanism": "direct: no adduct of the new group was found to lie on the path", "points": ["the reactants' complex", {"point": "saddle 3", "what": "Between the two ends of its descents, Si8–F11 forms and Si8–N10 breaks.", "unstable_mode_per_cm": "27i", "that_mode_mostly_changes": ["Si8–F11"], "free_energy_at_25_C_kJ_per_mol": {"ωB97M-V": 22.6, "PBE0-D3(BJ)": 19.9, "r²SCAN-D4": 18.6, "LC-ωPBE-D3(BJ)": 16.3, "ωB97M-V in C-PCM": 35.5}, "energy_without_thermal_terms_by_ωB97M-V_kJ_per_mol": -37.4, "centre": "Si8", "centre's_charge": 1.48, "centre's_neighbours": [{"atoms": "Si8–N10", "group": "NH₂(Si), which leaves", "length_ang": 1.869, "bond_order": 0.58, "charge": -0.95, "hydrogen_bonds_accepted": 0}, {"atoms": "Si8–N7", "group": "NH(Si)", "length_ang": 1.713, "bond_order": 0.82, "charge": -1.2, "hydrogen_bonds_accepted": 0, "angle_from_the_leaving_atom": 101}, {"atoms": "Si8–N9", "group": "NH(Si)", "length_ang": 1.713, "bond_order": 0.82, "charge": -1.2, "hydrogen_bonds_accepted": 0, "angle_from_the_leaving_atom": 101}, {"atoms": "Si8–F11", "group": "F", "length_ang": 3.354, "bond_order": 0, "charge": -0.7, "hydrogen_bonds_accepted": 3, "angle_from_the_leaving_atom": 178}, {"atoms": "Si8–H22", "group": "H", "length_ang": 1.465, "bond_order": 0.92, "charge": -0.13, "angle_from_the_leaving_atom": 108}]}, "the products' complex"], "barrier_at_25_C_kJ_per_mol": {"ωB97M-V": 22.6, "PBE0-D3(BJ)": 19.9, "r²SCAN-D4": 18.6, "LC-ωPBE-D3(BJ)": 16.3, "ωB97M-V in C-PCM": 35.5}}, "net_reaction": {"about": "That bond's reaction with the neutral reagent, between separate molecules in the continuum with no explicit water, each at 1 mol/L but for water, which is pure. Against eight measured equilibria, ωB97M-V's net reactions are 28 kJ/mol (109%) too favourable for the four in which HF replaces a borate's OH, and 6 (47%) off on average for the rest. Against the NBS tables (Wagman et al., J. Phys. Chem. Ref. Data 11, Suppl. 2, 1982), ωB97M-V in SMD hydrates a lone HF 14 kJ/mol (43%) too weakly, and a water 4 kJ/mol (16%) too strongly, which by itself makes the side with HF too high.", "smiles": "F + N1[SiH]2N[SiH]3N[SiH]1N[SiH](N2)N3 >> N[SiH]1N[SiH]2N[SiH](F)N[SiH](N1)N2", "free_energy_at_25_C_kJ_per_mol": {"ωB97M-V": -136.7, "PBE0-D3(BJ)": -134.1, "r²SCAN-D4": -146.1, "LC-ωPBE-D3(BJ)": -132.2, "CCSD(T)": -138.2, "ωB97M-V in C-PCM": -137.7}, "energy_without_thermal_terms_by_ωB97M-V_kJ_per_mol": -163.1}, "other_saddles_or_held_points": {"about": "These are the structures' own B3LYP-D4 energies, with no thermal terms, above the reactants' complex. None is on the paths above.", "list": [{"between": ["the reactants' complex", "an adduct"], "is_a_saddle": true, "energy_kJ_per_mol": 18.1, "changing_bonds_ang": ["Si–F 2.28"]}]}, "starts_in_the_search": 9967, "doubts": ["Some of these results are doubtful; see the notes after them."], "series": ["SiR with three bridges to the cage Si₄(NH)₆, in which what changes is the group R on the centre", "SiH–NH at a corner of the cage Si₄(NH)₆, whose other corners bear H with each etchant"], "structures_ang": {"the separate cluster": ["N -1.149 0.694 -1.468", "Si -0.894 1.540 0.036", "N 0.832 1.786 0.140", "Si 1.798 0.337 0.097", "N 1.377 -0.472 -1.389", "Si -0.312 -0.833 -1.589", "N -0.745 -1.819 -0.207", "Si -0.462 -1.066 1.336", "N -1.338 0.453 1.327", "N 1.249 -0.708 1.377", "H -2.123 0.651 -1.780", "H -1.643 2.809 0.095", "H 1.180 2.532 -0.469", "H 3.242 0.625 0.190", "H 1.977 -1.271 -1.610", "H -0.625 -1.531 -2.850", "H -1.667 -2.259 -0.274", "H -0.871 -1.897 2.484", "H -1.422 0.899 2.244", "H 1.595 -0.468 2.310"], "the reactants' complex": ["N 0.974 -1.679 2.253", "Si 2.415 -1.634 1.282", "N 2.001 -2.346 -0.261", "Si 0.632 -1.693 -1.068", "N -0.735 -1.640 -0.014", "Si -0.438 -0.925 1.577", "N 0.006 0.716 1.227", "Si 1.416 0.962 0.285", "N 2.715 0.052 0.943", "N 1.051 0.088 -1.298", "F -0.810 1.385 -2.548", "O -1.138 3.499 -0.977", "O -2.798 1.948 0.744", "O -2.727 0.125 -1.280", "H 0.787 -2.575 2.711", "H 3.567 -2.294 1.913", "H 2.790 -2.605 -0.859", "H 0.375 -2.283 -2.387", "H -1.248 -2.529 0.008", "H -1.628 -1.062 2.427", "H -0.791 1.339 1.060", "H 1.725 2.363 -0.012", "H 0.266 0.616 -1.828", "H 1.874 0.143 -1.915", "H 3.269 0.554 1.642", "H -1.731 3.103 -0.306", "H -0.988 2.753 -1.609", "H -3.690 2.265 0.950", "H -2.910 1.270 0.028", "H -2.076 0.631 -1.837", "H -2.157 -0.549 -0.849"], "saddle 1": ["N 1.760 0.183 -2.698", "Si 0.058 0.546 -2.792", "N -0.793 -0.929 -2.385", "Si -0.337 -1.638 -0.890", "N 1.380 -1.774 -0.706", "Si 2.323 -0.355 -1.147", "N 1.875 0.856 0.016", "Si 0.206 1.268 0.153", "N -0.268 1.641 -1.495", "N -0.750 -0.353 0.335", "F 0.542 0.731 2.335", "O 1.789 -1.671 2.348", "O -3.318 0.702 1.049", "O -1.845 1.045 3.352", "H 2.362 0.887 -3.135", "H -0.341 1.054 -4.116", "H -0.970 -1.588 -3.148", "H -1.044 -2.888 -0.580", "H 1.761 -2.668 -1.031", "H 3.765 -0.651 -1.121", "H 2.304 0.722 0.933", "H -0.335 2.397 0.908", "H -1.165 2.131 -1.547", "H -0.564 -0.702 1.283", "H -0.908 0.960 3.021", "H 1.365 -0.785 2.441", "H 1.731 -1.851 1.388", "H -4.031 0.069 1.218", "H -1.767 -0.121 0.335", "H -2.891 0.852 1.929", "H -1.896 1.929 3.746"], "intermediate 1": ["N 1.875 -0.476 0.039", "Si 0.960 -1.542 -1.014", "N 0.410 -2.813 0.038", "Si -0.483 -2.294 1.417", "N 0.444 -1.147 2.307", "Si 1.012 0.215 1.394", "N -0.356 1.088 0.756", "Si -1.294 0.438 -0.581", "N -0.384 -0.630 -1.610", "N -1.797 -1.309 0.713", "F -1.177 1.829 -1.577", "O 2.952 1.675 -1.568", "O 0.859 2.346 -3.335", "O -2.199 1.235 2.967", "H 2.751 -0.914 0.344", "H 1.775 -2.063 -2.125", "H 0.083 -3.674 -0.405", "H -0.980 -3.407 2.244", "H 0.144 -0.975 3.269", "H 1.857 1.111 2.202", "H -0.135 2.073 0.584", "H -2.764 0.505 -0.592", "H -0.235 -0.240 -2.543", "H -2.404 -0.886 1.423", "H -2.411 -1.849 0.096", "H 2.240 1.927 -2.195", "H 2.560 0.951 -1.026", "H 0.843 3.283 -3.583", "H 0.089 2.228 -2.741", "H -2.669 2.079 2.894", "H -1.566 1.236 2.208"], "saddle 2": ["N 1.876 -0.449 0.055", "Si 0.965 -1.512 -1.002", "N 0.426 -2.792 0.040", "Si -0.469 -2.307 1.436", "N 0.447 -1.137 2.317", "Si 1.002 0.230 1.409", "N -0.356 1.111 0.754", "Si -1.261 0.529 -0.623", "N -0.367 -0.582 -1.601", "N -1.818 -1.381 0.780", "F -1.166 1.905 -1.598", "O 2.941 1.725 -1.521", "O 0.906 2.314 -3.395", "O -2.256 1.186 2.943", "H 2.744 -0.898 0.370", "H 1.772 -2.026 -2.122", "H 0.114 -3.656 -0.409", "H -0.866 -3.454 2.276", "H 0.158 -0.974 3.284", "H 1.832 1.133 2.225", "H -0.153 2.109 0.648", "H -2.727 0.512 -0.582", "H -0.286 -0.292 -2.577", "H -2.417 -0.934 1.480", "H -2.426 -1.897 0.140", "H 2.250 1.941 -2.183", "H 2.556 0.989 -0.991", "H 0.916 3.236 -3.695", "H 0.123 2.246 -2.816", "H -2.849 1.930 2.766", "H -1.614 1.198 2.194"], "the products' complex": ["N -1.329 0.599 -1.063", "Si -1.528 0.667 0.675", "N -2.225 -0.848 1.126", "Si -1.867 -2.415 0.494", "N -0.764 -2.138 -0.830", "Si -0.287 -0.678 -1.574", "N 1.281 -0.133 -0.910", "Si 1.576 0.160 1.146", "N 0.045 0.953 1.320", "N -1.268 -3.452 1.717", "F 2.003 0.355 2.794", "O -0.208 3.116 -1.831", "O 2.907 1.050 0.618", "O 2.469 3.317 -1.029", "H -2.223 0.615 -1.563", "H -2.423 1.760 1.100", "H -2.736 -0.862 2.011", "H -3.076 -3.118 -0.002", "H -0.333 -2.993 -1.188", "H -0.178 -0.791 -3.040", "H 2.029 -0.796 -1.146", "H 1.693 -1.310 1.210", "H -0.298 3.176 -2.794", "H -0.603 2.239 -1.594", "H -0.399 -3.246 2.207", "H 1.530 3.218 -1.303", "H 2.640 2.550 -0.443", "H -0.020 1.360 2.256", "H -1.427 -4.456 1.656", "H 1.552 0.744 -1.371", "H 3.466 1.358 1.348"], "saddle 3": ["N -0.124 -1.403 -1.375", "Si -1.670 -0.851 -0.769", "N -2.245 0.285 -1.968", "Si -1.180 1.548 -2.401", "N 0.341 0.908 -2.839", "Si 1.091 -0.187 -1.700", "N 1.305 0.717 -0.237", "Si -0.116 1.266 0.547", "N -1.348 0.081 0.657", "N -0.828 2.401 -0.754", "F 1.146 -0.847 2.826", "O 3.334 0.128 1.899", "O 1.012 -2.768 1.004", "O -1.339 -1.045 3.446", "H -0.215 -2.089 -2.132", "H -2.620 -1.946 -0.532", "H -3.233 0.545 -1.908", "H -1.728 2.578 -3.289", "H 0.970 1.559 -3.316", "H 2.349 -0.752 -2.209", "H 2.091 0.470 0.383", "H 0.109 2.043 1.769", "H -0.182 3.188 -0.910", "H -1.695 2.826 -0.393", "H -1.446 -0.381 1.573", "H 3.915 -0.621 1.703", "H 2.517 -0.277 2.312", "H 0.639 -2.354 0.199", "H 1.053 -2.034 1.669", "H -0.356 -0.999 3.263", "H -1.546 -1.990 3.480"]}, "notes_on_the_results": {"doubts": ["For saddle 3: the surface is so flat that the vibrations don't confirm it as a saddle."]}, "run_times": ["search by a learned potential (OrbMol-v2) plus a model of solvation (31 atoms): 872 s on 32 vCPUs (AMD EPYC).", "convergence of saddles, with the descents to their ends, by B3LYP-D4 in C-PCM water, in PySCF, 4 runs (31 atoms): 581 to 1,188 s each on 16 vCPUs (AMD EPYC).", "relaxation of the lowest candidates by B3LYP-D4 in C-PCM water, in PySCF, 3 runs (31 atoms): 507 to 620 s each on 16 vCPUs (AMD EPYC, Intel Xeon).", "vibrations by B3LYP-D4 in C-PCM water, in PySCF, 6 runs (31 atoms): 694 to 1,154 s each on 32 vCPUs (AMD EPYC).", "def2-TZVPD single points in PySCF, in four functionals in SMD water, and in ωB97M-V also in C-PCM and a vacuum, 7 runs (31 atoms): 637 to 1,005 s each on 8 vCPUs (AMD EPYC, Intel Xeon).", "search by a learned potential (OrbMol-v2) plus a model of solvation, 3 runs (11 to 22 atoms): 116 to 238 s each on 16 vCPUs (AMD EPYC).", "relaxation of the lowest candidates by B3LYP-D4 in C-PCM water, in PySCF, 2 runs (20 to 22 atoms): 157 to 331 s each on 8 vCPUs (AMD EPYC).", "vibrations by B3LYP-D4 in C-PCM water, in PySCF, 2 runs (20 to 22 atoms): 500 to 523 s each on 16 vCPUs (AMD EPYC).", "relaxation of the lowest candidates by B3LYP-D4 in C-PCM water, in PySCF, 2 runs (2 to 11 atoms): 12 to 117 s each on 4 vCPUs (AMD EPYC).", "vibrations by B3LYP-D4 in C-PCM water, in PySCF, 2 runs (2 to 11 atoms): 7 to 113 s each on 4 vCPUs (AMD EPYC).", "search by a learned potential (OrbMol-v2) plus a model of solvation (2 atoms): 11 s on 4 vCPUs (AMD EPYC).", "def2-TZVPD single points in PySCF, in four functionals in SMD water, and in ωB97M-V also in C-PCM and a vacuum, 4 runs (2 to 22 atoms): 11 to 747 s each on 4 vCPUs (AMD EPYC, Intel Xeon)."]}